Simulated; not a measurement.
{"formula": "Sr2Cu4ZnGa3", "space_group": "P-4m2", "property": "optical response and colour of a metal", "method": {"name": "r²SCAN", "program": "dft", "known_error": "In our tests on 21 metals, its reflectance near 633 nm missed the measured one by 4 percentage points in the median, but by 19 to 28 in copper, TiN and AuAl₂, and in an earlier test by 38 in VN."}, "notes": ["The spectrum is that of independent particles, without local fields or spin–orbit coupling. The free electrons' damping isn't calculated, but taken as 0.1 eV. The transitions between bands are smeared by 0.1 eV, and their lifetimes, which would smooth peaks and dips, are left out.", "A reflectance is a flat surface's at normal incidence, and the colour is that of its mirror reflection in daylight. They and ε are means over polarisations. The film is free-standing and has that mean ε, and the sunlight is AM1.5G. The sphere is far smaller than the wavelength, and a value for a range is a mean over photon energy. The dip is the lowest clear local minimum from 390 to 750 nm, and its place is only rough.", "r²SCAN puts the filled d bands of Cu too high, so any transitions from them begin too low, in a true metal by some tenths of an eV.", "The lowest plasmon is taken as the first energy at which ε₁ rises through zero with an ε₂ under 2, or under 5 if that zero is sharp. The strongest peak of energy loss can lie far higher. Over 8 eV ε₁ often grazes zero, so the plasmon can be many eV wide, and another zero could have counted. Its energy hasn't been tested against measurement."], "values": {"unscreened_plasma_energy_of_free_electrons_eV": 5.2, "least_unscreened_plasma_energy_over_polarisations_eV": 4.61, "polarisation_of_plasmon_and_onset": "across c", "lowest_plasmon_eV": 11.96, "interband_onset_eV": null, "reflectance_percent": {"450 nm": 65, "550 nm": 72, "633 nm": 69, "650 nm": 69}, "permittivity_at_633_nm": {"ε1": -13, "ε2": 17}, "dip_in_reflectance": {"wavelength_nm": 660, "reflectance_percent": 68}, "interband_ε2": {"0.5 eV": 59, "0.75 eV": 40, "1 eV": 38, "1.25 eV": 31, "1.5 eV": 22, "2 eV": 16, "3 eV": 5.8, "5 eV": 5.1}, "plasmonic_quality_−ε1/ε2_at_633_nm": 0.76, "colour_CIELAB": {"L*": 88, "a*": -3, "b*": 6, "C*": 7}, "sunlight_absorbed_by_an_opaque_piece_percent": 29, "daylight_through_a_10_nm_film_percent": 31, "width_of_hyperbolic_range_eV": 0.0, "absorption_of_a_small_sphere_in_water_um2_per_um3": {"400 to 700 nm": 27, "700 to 1350 nm": 4.1}, "mean_interband_ε2_from_800_to_2500_nm": 35}, "structure": {"cell": {"a": 4.359, "c": 9.869}, "sites": [["Sr", "2g", 0, 0.5, 0.2476], ["Cu", "1a", 0, 0, 0], ["Cu", "1b", 0.5, 0.5, 0], ["Cu", "2g", 0, 0.5, 0.6254], ["Zn", "1c", 0.5, 0.5, 0.5], ["Ga", "1d", 0, 0, 0.5], ["Ga", "2g", 0, 0.5, 0.8815]], "relaxed_in": "r²SCAN", "starting_structure": "a calculated one from the Alexandria database"}, "ground_state": {"method": "r²SCAN", "program": "dft", "energy_above_hull_meV_per_atom": 53, "magnetic_order": "none"}, "notes_on_the_results": {"notes": ["The free electrons' plasma energy is 5.20 eV (5.5 across c and 4.6 along c). The plasmon is given for light polarised across c, where the crystal conducts best. With the transitions between bands, the lowest plasmon lies at 11.96 eV, where that polarisation's ε₁ rises through zero and ε₂, with the free electrons' part, is 0.72.", "Up to 8 eV, the mean ε₂ of the transitions between bands has a local peak of 6.6 at 4.4 eV. For light polarised across c, the ε₂ of the transitions between bands is already over 1 at 0.3 eV, the lowest energy that is looked at, so no onset is given. A clear window, in which it stays under 1 just above the plasmon, is looked for only where the plasmon lies under 5 eV.", "At 633 nm, depending on the polarisation, it reflects 67% across c and 74% along c, a contrast of 7 points.", "The absorption of a small sphere of it in water has no strong, clear peak between 0.5 and 5 eV, but rises to 99 μm² per μm³ by 5 eV. The sphere's plasmon needs ε₁ near −3.5 and a small ε₂.", "From 3.71 eV to 4.54 eV, ε₁ is negative for one polarisation and positive for another. But to count as hyperbolic it has to be larger in size than ε₂ in both, and no such range is 0.05 eV wide. Within that stretch it comes nearest at 3.88 eV, where ε is −1.8 + 5.6i across c and 1.3 + 4.0i along c."]}, "run_times": {"this_property": ["r²SCAN single point with independent-particle optics (10 atoms, 294 k-points, 147-point k-mesh for the optics, 142 bands, k·p interpolation between the k-points): 1.9 min on 4 vCPUs (AMD EPYC)."]}}